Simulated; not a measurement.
{"material": "amorphous La₀.₈Sn₀.₂O₁.₆ on GaN", "family": "amorphous insulators on GaN and silicon carbide", "design": {"channel": "GaN", "host": "La", "guest": "Sn", "share": 0.2, "nitrogen": 0}, "what": "one periodic stack of amorphous La₀.₈Sn₀.₂O₁.₆ and GaN(0001), with two interfaces", "formula": "Ga120La32Sn8H18N120O73", "method": "Quenched from the melt with the learned potential PET-MAD, and partly relaxed in r²SCAN with the channel's inner planes held. The barriers use this stack's line-up, HSE06 edges for the channel, and dielectric-dependent PBE0 edges for the vibrating glass. The channel is two mirrored halves, whose backs are capped with hydrogen and face each other across a gap.", "check_against_measurements": {"summary": "Barriers for holes were compared with 18 photoemission values from three groups, mostly of simple oxides on GaN. A change of insulator within one group's values was 0.63 eV off, against 1.03 eV for predicting no change, but among the metal oxides alone it was hardly better than predicting no change. Barriers for electrons failed the same check (1.6 eV off, no better than no change), and oxynitrides, the interface's own dipole and the other properties are unchecked.", "properties": {"barrier for holes": {"bar": "missed, with an error in a change of 0.63 eV, where 0.5 was allowed and predicting no change gives 1.03", "least_change_taken_as_resolved": "0.65 eV"}}, "failed": {"barrier for electrons": "an error in a change of 1.63 eV, against a bar of 0.50 and 1.60 for predicting no change"}}, "known_limit": "Against 12 measured cases on GaN and SiC, ten of this method's conduction edges were within about 0.8 eV, as often high as low. MgO's was about 3 eV too low, and that of an oxide of Al and Ti 1.5 eV too high. So a change in the barrier for electrons between insulators was no better than predicting none.", "caveats": ["By our own rule, a cell is partly crystallised if its cations' strongest Bragg peak is over half a perfect crystal's. Glassy ones have 0.15 to 0.4 of it, and some lie between.", "The hybrid's gaps of these glasses can miss those of real films by about 2 eV either way. Silica's is 9.9 eV against a measured 8.9 (Afanas'ev and Stesmans, 2000), and MgO's barriers on GaN are 2.3 eV for holes and 0.1 for electrons, against a measured 1.2 and 2.8 (Supardan and colleagues, 2019)."], "against_photoemission": "This very pair wasn't compared. In the check's La₂O₃ on GaN, the barrier for holes is 0.97 eV below one group's measured value. This design may miss by another amount.", "quench_ps": 13.8, "partly_crystallised": false, "strongest_bragg_peak_of_the_cations": 0.312, "barriers_ev": {"electrons": 0.977, "holes": 0.775}, "r2scan_gap_at_one_k_point_ev": 2.405, "largest_force_left_ev_angstrom": 0.085, "structure_from_learned_potential": {"lattice_angstrom": [[9.567, 5.524, 0.0], [-9.567, 5.524, 0.0], [0.0, 0.0, 48.496]], "sites_fractional": [["Ga", 0.0005, 0.5046, 0.568], ["Ga", 0.1639, 0.8352, 0.5803], ["Ga", 0.999, 0.0044, 0.5802], ["Ga", 0.1591, 0.334, 0.5791], ["Ga", 0.3311, 0.6613, 0.5795], ["Ga", 0.3326, 0.1664, 0.5793], ["Ga", 0.4969, 0.4966, 0.578], ["Ga", 0.6607, 0.8314, 0.5784], ["Ga", 0.4965, 0.9963, 0.5792], ["Ga", 0.671, 0.3365, 0.5782], ["Ga", 0.8327, 0.6702, 0.58], ["Ga", 0.8247, 0.1592, 0.5788], ["N", 0.1686, 0.6713, 0.5648], ["N", 0.3305, 0.9987, 0.566], ["N", 0.166, 0.1697, 0.566], ["N", 0.3294, 0.4959, 0.5652], ["N", 0.4949, 0.8301, 0.5652], ["N", 0.5017, 0.3323, 0.5655], ["N", 0.6648, 0.6657, 0.5658], ["N", 0.8298, 0.9971, 0.5656], ["N", 0.6622, 0.1646, 0.5653], ["N", 0.8331, 0.5061, 0.5644], ["N", 0.9984, 0.8355, 0.5663], ["N", 0.9915, 0.3309, 0.5647], ["Ga", 0.1706, 0.671, 0.524], ["Ga", 0.3333, 0.0002, 0.5256], ["Ga", 0.1668, 0.1666, 0.5256], ["Ga", 0.333, 0.4995, 0.5252], ["Ga", 0.4997, 0.8333, 0.5252], ["Ga", 0.4996, 0.3328, 0.5252], ["Ga", 0.6665, 0.6667, 0.5253], ["Ga", 0.8332, 0.9991, 0.5253], ["Ga", 0.6657, 0.1659, 0.5252], ["Ga", 0.8302, 0.5009, 0.5237], ["Ga", 1.0, 0.8339, 0.5259], ["Ga", 0.9991, 0.3301, 0.5238], ["N", 0.0, 0.5, 0.5118], ["N", 0.1667, 0.8333, 0.5118], ["N", 0.0, 0.0, 0.5118], ["N", 0.1667, 0.3333, 0.5118], ["N", 0.3333, 0.6667, 0.5118], ["N", 0.3333, 0.1667, 0.5118], ["N", 0.5, 0.5, 0.5118], ["N", 0.6667, 0.8333, 0.5118], ["N", 0.5, 0.0, 0.5118], ["N", 0.6667, 0.3333, 0.5118], ["N", 0.8333, 0.6667, 0.5118], ["N", 0.8333, 0.1667, 0.5118], ["Ga", 0.0, 0.5, 0.4714], ["Ga", 0.1667, 0.8333, 0.4714], ["Ga", 0.0, 0.0, 0.4714], ["Ga", 0.1667, 0.3333, 0.4714], ["Ga", 0.3333, 0.6667, 0.4714], ["Ga", 0.3333, 0.1667, 0.4714], ["Ga", 0.5, 0.5, 0.4714], ["Ga", 0.6667, 0.8333, 0.4714], ["Ga", 0.5, 0.0, 0.4714], ["Ga", 0.6667, 0.3333, 0.4714], ["Ga", 0.8333, 0.6667, 0.4714], ["Ga", 0.8333, 0.1667, 0.4714], ["N", 0.1667, 0.6667, 0.4582], ["N", 0.3333, 1.0, 0.4582], ["N", 0.1667, 0.1667, 0.4582], ["N", 0.3333, 0.5, 0.4582], ["N", 0.5, 0.8333, 0.4582], ["N", 0.5, 0.3333, 0.4582], ["N", 0.6667, 0.6667, 0.4582], ["N", 0.8333, 1.0, 0.4582], ["N", 0.6667, 0.1667, 0.4582], ["N", 0.8333, 0.5, 0.4582], ["N", 0.0, 0.8333, 0.4582], ["N", 1.0, 0.3333, 0.4582], ["Ga", 0.1667, 0.6667, 0.4179], ["Ga", 0.3333, 1.0, 0.4179], ["Ga", 0.1667, 0.1667, 0.4179], ["Ga", 0.3333, 0.5, 0.4179], ["Ga", 0.5, 0.8333, 0.4179], ["Ga", 0.5, 0.3333, 0.4179], ["Ga", 0.6667, 0.6667, 0.4179], ["Ga", 0.8333, 1.0, 0.4179], ["Ga", 0.6667, 0.1667, 0.4179], ["Ga", 0.8333, 0.5, 0.4179], ["Ga", 0.0, 0.8333, 0.4179], ["Ga", 1.0, 0.3333, 0.4179], ["N", 0.0, 0.5, 0.4047], ["N", 0.1667, 0.8333, 0.4047], ["N", 0.0, 0.0, 0.4047], ["N", 0.1667, 0.3333, 0.4047], ["N", 0.3333, 0.6667, 0.4047], ["N", 0.3333, 0.1667, 0.4047], ["N", 0.5, 0.5, 0.4047], ["N", 0.6667, 0.8333, 0.4047], ["N", 0.5, 0.0, 0.4047], ["N", 0.6667, 0.3333, 0.4047], ["N", 0.8333, 0.6667, 0.4047], ["N", 0.8333, 0.1667, 0.4047], ["Ga", 0.0, 0.5, 0.3643], ["Ga", 0.1667, 0.8333, 0.3643], ["Ga", 0.0, 0.0, 0.3643], ["Ga", 0.1667, 0.3333, 0.3643], ["Ga", 0.3333, 0.6667, 0.3643], ["Ga", 0.3333, 0.1667, 0.3643], ["Ga", 0.5, 0.5, 0.3643], ["Ga", 0.6667, 0.8333, 0.3643], ["Ga", 0.5, 0.0, 0.3643], ["Ga", 0.6667, 0.3333, 0.3643], ["Ga", 0.8333, 0.6667, 0.3643], ["Ga", 0.8333, 0.1667, 0.3643], ["N", 0.1667, 0.6667, 0.3511], ["N", 0.3333, 1.0, 0.3511], ["N", 0.1667, 0.1667, 0.3511], ["N", 0.3333, 0.5, 0.3511], ["N", 0.5, 0.8333, 0.3511], ["N", 0.5, 0.3333, 0.3511], ["N", 0.6667, 0.6667, 0.3511], ["N", 0.8333, 1.0, 0.3511], ["N", 0.6667, 0.1667, 0.3511], ["N", 0.8333, 0.5, 0.3511], ["N", 0.0, 0.8333, 0.3511], ["N", 1.0, 0.3333, 0.3511], ["H", 0.3333, 1.0, 0.3301], ["H", 0.1667, 0.1667, 0.3301], ["H", 0.3333, 0.5, 0.3301], ["H", 0.5, 0.8333, 0.3301], ["H", 0.6667, 0.6667, 0.3301], ["H", 0.6667, 0.1667, 0.3301], ["H", 0.8333, 0.5, 0.3301], ["H", 0.0, 0.8333, 0.3301], ["H", 1.0, 0.3333, 0.3301], ["Ga", 0.0075, 0.4999, 0.0016], ["Ga", 0.1702, 0.8324, 0.9967], ["Ga", 0.0044, 0.005, 0.9999], ["Ga", 0.1692, 0.3329, 0.9983], ["Ga", 0.3461, 0.6677, 0.9997], ["Ga", 0.3337, 0.1647, 0.0005], ["Ga", 0.5019, 0.4945, 0.0003], ["Ga", 0.6715, 0.8321, 0.9995], ["Ga", 0.4995, 0.9945, 0.002], ["Ga", 0.6676, 0.3308, 0.0095], ["Ga", 0.8345, 0.6614, 0.9988], ["Ga", 0.8371, 0.1669, 0.999], ["N", 0.1762, 0.67, 0.0122], ["N", 0.3331, 0.9978, 0.0132], ["N", 0.171, 0.1694, 0.0133], ["N", 0.3356, 0.496, 0.0131], ["N", 0.5073, 0.8329, 0.0141], ["N", 0.5001, 0.3297, 0.0146], ["N", 0.6688, 0.6636, 0.0128], ["N", 0.8345, 0.9998, 0.013], ["N", 0.6687, 0.1635, 0.0136], ["N", 0.837, 0.4976, 0.0143], ["N", 0.0025, 0.8327, 0.0113], ["N", 0.0029, 0.3305, 0.0134], ["Ga", 0.1692, 0.6687, 0.0529], ["Ga", 0.3322, 0.9991, 0.0534], ["Ga", 0.1668, 0.1675, 0.0534], ["Ga", 0.3327, 0.4991, 0.0532], ["Ga", 0.501, 0.8323, 0.0539], ["Ga", 0.4975, 0.3331, 0.055], ["Ga", 0.6671, 0.6667, 0.0531], ["Ga", 0.8334, 0.9996, 0.0532], ["Ga", 0.6674, 0.1638, 0.0547], ["Ga", 0.8362, 0.5026, 0.0549], ["Ga", 0.0011, 0.8337, 0.0524], ["Ga", 0.0008, 0.3324, 0.0534], ["N", 0.0, 0.5, 0.0668], ["N", 0.1667, 0.8333, 0.0668], ["N", 0.0, 0.0, 0.0668], ["N", 0.1667, 0.3333, 0.0668], ["N", 0.3333, 0.6667, 0.0668], ["N", 0.3333, 0.1667, 0.0668], ["N", 0.5, 0.5, 0.0668], ["N", 0.6667, 0.8333, 0.0668], ["N", 0.5, 0.0, 0.0668], ["N", 0.6667, 0.3333, 0.0668], ["N", 0.8333, 0.6667, 0.0668], ["N", 0.8333, 0.1667, 0.0668], ["Ga", 0.0, 0.5, 0.1071], ["Ga", 0.1667, 0.8333, 0.1071], ["Ga", 0.0, 0.0, 0.1071], ["Ga", 0.1667, 0.3333, 0.1071], ["Ga", 0.3333, 0.6667, 0.1071], ["Ga", 0.3333, 0.1667, 0.1071], ["Ga", 0.5, 0.5, 0.1071], ["Ga", 0.6667, 0.8333, 0.1071], ["Ga", 0.5, 0.0, 0.1071], ["Ga", 0.6667, 0.3333, 0.1071], ["Ga", 0.8333, 0.6667, 0.1071], ["Ga", 0.8333, 0.1667, 0.1071], ["N", 0.1667, 0.6667, 0.1203], ["N", 0.3333, 1.0, 0.1203], ["N", 0.1667, 0.1667, 0.1203], ["N", 0.3333, 0.5, 0.1203], ["N", 0.5, 0.8333, 0.1203], ["N", 0.5, 0.3333, 0.1203], ["N", 0.6667, 0.6667, 0.1203], ["N", 0.8333, 1.0, 0.1203], ["N", 0.6667, 0.1667, 0.1203], ["N", 0.8333, 0.5, 0.1203], ["N", 0.0, 0.8333, 0.1203], ["N", 1.0, 0.3333, 0.1203], ["Ga", 0.1667, 0.6667, 0.1607], ["Ga", 0.3333, 1.0, 0.1607], ["Ga", 0.1667, 0.1667, 0.1607], ["Ga", 0.3333, 0.5, 0.1607], ["Ga", 0.5, 0.8333, 0.1607], ["Ga", 0.5, 0.3333, 0.1607], ["Ga", 0.6667, 0.6667, 0.1607], ["Ga", 0.8333, 1.0, 0.1607], ["Ga", 0.6667, 0.1667, 0.1607], ["Ga", 0.8333, 0.5, 0.1607], ["Ga", 0.0, 0.8333, 0.1607], ["Ga", 1.0, 0.3333, 0.1607], ["N", 0.0, 0.5, 0.1739], ["N", 0.1667, 0.8333, 0.1739], ["N", 0.0, 0.0, 0.1739], ["N", 0.1667, 0.3333, 0.1739], ["N", 0.3333, 0.6667, 0.1739], ["N", 0.3333, 0.1667, 0.1739], ["N", 0.5, 0.5, 0.1739], ["N", 0.6667, 0.8333, 0.1739], ["N", 0.5, 0.0, 0.1739], ["N", 0.6667, 0.3333, 0.1739], ["N", 0.8333, 0.6667, 0.1739], ["N", 0.8333, 0.1667, 0.1739], ["Ga", 0.0, 0.5, 0.2142], ["Ga", 0.1667, 0.8333, 0.2142], ["Ga", 0.0, 0.0, 0.2142], ["Ga", 0.1667, 0.3333, 0.2142], ["Ga", 0.3333, 0.6667, 0.2142], ["Ga", 0.3333, 0.1667, 0.2142], ["Ga", 0.5, 0.5, 0.2142], ["Ga", 0.6667, 0.8333, 0.2142], ["Ga", 0.5, 0.0, 0.2142], ["Ga", 0.6667, 0.3333, 0.2142], ["Ga", 0.8333, 0.6667, 0.2142], ["Ga", 0.8333, 0.1667, 0.2142], ["N", 0.1667, 0.6667, 0.2274], ["N", 0.3333, 1.0, 0.2274], ["N", 0.1667, 0.1667, 0.2274], ["N", 0.3333, 0.5, 0.2274], ["N", 0.5, 0.8333, 0.2274], ["N", 0.5, 0.3333, 0.2274], ["N", 0.6667, 0.6667, 0.2274], ["N", 0.8333, 1.0, 0.2274], ["N", 0.6667, 0.1667, 0.2274], ["N", 0.8333, 0.5, 0.2274], ["N", 0.0, 0.8333, 0.2274], ["N", 1.0, 0.3333, 0.2274], ["H", 0.3333, 1.0, 0.2484], ["H", 0.1667, 0.1667, 0.2484], ["H", 0.3333, 0.5, 0.2484], ["H", 0.5, 0.8333, 0.2484], ["H", 0.6667, 0.6667, 0.2484], ["H", 0.6667, 0.1667, 0.2484], ["H", 0.8333, 0.5, 0.2484], ["H", 0.0, 0.8333, 0.2484], ["H", 1.0, 0.3333, 0.2484], ["O", 0.0045, 0.0195, 0.6177], ["O", 0.6385, 0.8175, 0.6169], ["O", 0.2757, 0.2542, 0.7282], ["O", 0.1252, 0.3406, 0.6161], ["O", 0.0176, 0.4276, 0.811], ["O", 0.6951, 0.6636, 0.9147], ["La", 0.5443, 0.1897, 0.6416], ["La", 0.1608, 0.786, 0.8875], ["O", 0.4484, 0.1073, 0.7281], ["La", 0.9316, 0.3811, 0.6331], ["O", 0.3285, 0.8381, 0.7819], ["O", 0.6806, 0.8239, 0.9606], ["La", 0.9149, 0.837, 0.9343], ["O", 0.5182, 0.9767, 0.6771], ["O", 0.0088, 0.5013, 0.9644], ["O", 0.2056, 0.9169, 0.7005], ["O", 0.7921, 0.8058, 0.6634], ["La", 0.8142, 0.4227, 0.9394], ["O", 0.3816, 0.2573, 0.8712], ["La", 0.7446, 0.7731, 0.819], ["Sn", 0.101, 0.5288, 0.6961], ["O", 0.1509, 0.1165, 0.677], ["O", 0.5522, 0.8093, 0.8243], ["La", 0.4853, 0.1128, 0.8715], ["Sn", 0.2508, 0.2145, 0.7708], ["La", 0.1145, 0.8077, 0.8141], ["O", 0.3879, 0.6626, 0.9626], ["Sn", 0.3144, 0.1278, 0.7022], ["O", 0.7205, 0.3578, 0.615], ["O", 0.4846, 0.8959, 0.8902], ["La", 0.6964, 0.1946, 0.7135], ["O", 0.5083, 0.47, 0.9626], ["O", 0.0415, 0.2459, 0.8502], ["O", 0.498, 0.9888, 0.6173], ["O", 0.7026, 0.5275, 0.8125], ["O", 0.1406, 0.1952, 0.9089], ["O", 0.3062, 0.6665, 0.6861], ["O", 0.4656, 0.6859, 0.7337], ["O", 0.2068, 0.5954, 0.8847], ["Sn", 0.3676, 0.025, 0.9434], ["La", 0.4313, 0.7035, 0.7861], ["La", 0.7258, 0.863, 0.7337], ["O", 0.2517, 0.943, 0.8509], ["O", 0.8294, 0.1746, 0.9611], ["O", 0.3049, 0.6415, 0.6163], ["Sn", 0.5478, 0.6397, 0.9422], ["O", 0.9981, 0.6339, 0.8492], ["La", 0.7793, 0.3756, 0.8204], ["O", 0.3992, 0.5439, 0.9133], ["O", 0.9751, 0.3371, 0.9169], ["O", 0.9595, 0.357, 0.7194], ["O", 0.1561, 0.8266, 0.6183], ["O", 0.6012, 0.9895, 0.7468], ["La", 0.0295, 0.8936, 0.6477], ["La", 0.4794, 0.0861, 0.7776], ["O", 0.0086, 0.0353, 0.9627], ["La", 0.6486, 0.9978, 0.9277], ["La", 0.0319, 0.1803, 0.7112], ["O", 0.6009, 0.6121, 0.8548], ["La", 0.7971, 0.6094, 0.8757], ["O", 0.1318, 0.6491, 0.7296], ["O", 0.9928, 0.5711, 0.6693], ["O", 0.8121, 0.6963, 0.7241], ["O", 0.1657, 0.3926, 0.6825], ["O", 0.9792, 0.8987, 0.8277], ["O", 0.9472, 0.5786, 0.9082], ["La", 0.2777, 0.3115, 0.6418], ["O", 0.2233, 0.2137, 0.8139], ["Sn", 0.9969, 0.1825, 0.9372], ["O", 0.4936, 0.9772, 0.9644], ["Sn", 0.6525, 0.664, 0.635], ["O", 0.2832, 0.0183, 0.9071], ["O", 0.7545, 0.3298, 0.7718], ["O", 0.6956, 0.41, 0.7186], ["Sn", 0.1388, 0.3417, 0.8155], ["O", 0.9546, 0.6528, 0.7748], ["La", 0.7242, 0.9999, 0.6522], ["O", 0.6595, 0.7226, 0.7755], ["O", 0.2255, 0.0233, 0.7719], ["O", 0.9816, 0.8433, 0.888], ["O", 0.8251, 0.6726, 0.6186], ["O", 0.5591, 0.1705, 0.9225], ["La", 0.7704, 0.5586, 0.6859], ["O", 0.1435, 0.3229, 0.7723], ["La", 0.3619, 0.3049, 0.9203], ["La", 0.1902, 0.5452, 0.9345], ["O", 0.5549, 0.5608, 0.6706], ["O", 0.744, 0.3579, 0.869], ["O", 0.4455, 0.2666, 0.6759], ["O", 0.3268, 0.5131, 0.8226], ["O", 0.4984, 0.4943, 0.6163], ["La", 0.0488, 0.833, 0.7408], ["O", 0.968, 0.9926, 0.7419], ["O", 0.8311, 0.6307, 0.9621], ["O", 0.5433, 0.1982, 0.8228], ["O", 0.8532, 0.0148, 0.9155], ["O", 0.802, 0.0473, 0.6997], ["La", 0.4427, 0.6862, 0.867], ["O", 0.3466, 0.178, 0.6172], ["O", 0.3494, 0.173, 0.9627], ["O", 0.7669, 0.2563, 0.666], ["O", 0.1894, 0.8516, 0.9582], ["La", 0.1134, 0.0729, 0.8641], ["La", 0.4649, 0.3835, 0.8295], ["La", 0.9901, 0.4141, 0.8722], ["O", 0.1646, 0.3386, 0.9597], ["La", 0.6917, 0.5137, 0.7616], ["O", 0.4562, 0.3361, 0.7776], ["La", 0.3227, 0.7998, 0.6438], ["La", 0.3871, 0.8548, 0.7189], ["O", 0.8198, 0.158, 0.6166], ["La", 0.9984, 0.4671, 0.763], ["La", 0.3954, 0.5137, 0.7036]]}, "structure_after_r2scan": {"lattice_angstrom": [[9.567, 5.524, 0.0], [-9.567, 5.524, 0.0], [0.0, 0.0, 48.496]], "sites_fractional": [["Ga", 1.0, 0.5051, 0.5683], ["Ga", 0.1617, 0.8354, 0.5805], ["Ga", 0.0017, 0.0069, 0.5814], ["Ga", 0.1579, 0.3386, 0.5789], ["Ga", 0.3313, 0.6643, 0.5789], ["Ga", 0.333, 0.1672, 0.5787], ["Ga", 0.4943, 0.4968, 0.5789], ["Ga", 0.6596, 0.8314, 0.5785], ["Ga", 0.4949, 0.997, 0.5796], ["Ga", 0.6687, 0.3367, 0.5783], ["Ga", 0.8307, 0.6711, 0.5802], ["Ga", 0.8234, 0.1603, 0.5798], ["N", 0.1672, 0.6723, 0.5645], ["N", 0.3288, 0.9982, 0.5658], ["N", 0.1658, 0.1725, 0.5662], ["N", 0.3288, 0.498, 0.565], ["N", 0.4958, 0.8327, 0.565], ["N", 0.5012, 0.3343, 0.5653], ["N", 0.663, 0.6657, 0.5658], ["N", 0.8312, 0.9989, 0.5666], ["N", 0.6615, 0.1652, 0.5655], ["N", 0.8325, 0.5072, 0.5646], ["N", 0.9967, 0.8371, 0.5666], ["N", 0.9885, 0.3306, 0.5644], ["Ga", 0.1704, 0.6711, 0.5241], ["Ga", 0.3331, 0.9999, 0.5257], ["Ga", 0.1666, 0.167, 0.5259], ["Ga", 0.3331, 0.4997, 0.5252], ["Ga", 0.4999, 0.8339, 0.5253], ["Ga", 0.4996, 0.3333, 0.5253], ["Ga", 0.666, 0.6666, 0.5256], ["Ga", 0.8336, 0.9995, 0.526], ["Ga", 0.6656, 0.1657, 0.5255], ["Ga", 0.8301, 0.5011, 0.524], ["Ga", 0.9997, 0.8344, 0.5262], ["Ga", 0.9986, 0.33, 0.524], ["N", 0.0, 0.5, 0.5118], ["N", 0.1667, 0.8333, 0.5118], ["N", 0.0, 0.0, 0.5118], ["N", 0.1667, 0.3333, 0.5118], ["N", 0.3333, 0.6667, 0.5118], ["N", 0.3333, 0.1667, 0.5118], ["N", 0.5, 0.5, 0.5118], ["N", 0.6667, 0.8333, 0.5118], ["N", 0.5, 0.0, 0.5118], ["N", 0.6667, 0.3333, 0.5118], ["N", 0.8333, 0.6667, 0.5118], ["N", 0.8333, 0.1667, 0.5118], ["Ga", 0.0, 0.5, 0.4714], ["Ga", 0.1667, 0.8333, 0.4714], ["Ga", 0.0, 0.0, 0.4714], ["Ga", 0.1667, 0.3333, 0.4714], ["Ga", 0.3333, 0.6667, 0.4714], ["Ga", 0.3333, 0.1667, 0.4714], ["Ga", 0.5, 0.5, 0.4714], ["Ga", 0.6667, 0.8333, 0.4714], ["Ga", 0.5, 0.0, 0.4714], ["Ga", 0.6667, 0.3333, 0.4714], ["Ga", 0.8333, 0.6667, 0.4714], ["Ga", 0.8333, 0.1667, 0.4714], ["N", 0.1667, 0.6667, 0.4582], ["N", 0.3333, 1.0, 0.4582], ["N", 0.1667, 0.1667, 0.4582], ["N", 0.3333, 0.5, 0.4582], ["N", 0.5, 0.8333, 0.4582], ["N", 0.5, 0.3333, 0.4582], ["N", 0.6667, 0.6667, 0.4582], ["N", 0.8333, 1.0, 0.4582], ["N", 0.6667, 0.1667, 0.4582], ["N", 0.8333, 0.5, 0.4582], ["N", 0.0, 0.8333, 0.4582], ["N", 1.0, 0.3333, 0.4582], ["Ga", 0.1667, 0.6667, 0.4179], ["Ga", 0.3333, 1.0, 0.4179], ["Ga", 0.1667, 0.1667, 0.4179], ["Ga", 0.3333, 0.5, 0.4179], ["Ga", 0.5, 0.8333, 0.4179], ["Ga", 0.5, 0.3333, 0.4179], ["Ga", 0.6667, 0.6667, 0.4179], ["Ga", 0.8333, 1.0, 0.4179], ["Ga", 0.6667, 0.1667, 0.4179], ["Ga", 0.8333, 0.5, 0.4179], ["Ga", 0.0, 0.8333, 0.4179], ["Ga", 1.0, 0.3333, 0.4179], ["N", 0.0, 0.5, 0.4047], ["N", 0.1667, 0.8333, 0.4047], ["N", 0.0, 0.0, 0.4047], ["N", 0.1667, 0.3333, 0.4047], ["N", 0.3333, 0.6667, 0.4047], ["N", 0.3333, 0.1667, 0.4047], ["N", 0.5, 0.5, 0.4047], ["N", 0.6667, 0.8333, 0.4047], ["N", 0.5, 0.0, 0.4047], ["N", 0.6667, 0.3333, 0.4047], ["N", 0.8333, 0.6667, 0.4047], ["N", 0.8333, 0.1667, 0.4047], ["Ga", 0.0, 0.5, 0.3643], ["Ga", 0.1667, 0.8333, 0.3643], ["Ga", 0.0, 0.0, 0.3643], ["Ga", 0.1667, 0.3333, 0.3643], ["Ga", 0.3333, 0.6667, 0.3643], ["Ga", 0.3333, 0.1667, 0.3643], ["Ga", 0.5, 0.5, 0.3643], ["Ga", 0.6667, 0.8333, 0.3643], ["Ga", 0.5, 0.0, 0.3643], ["Ga", 0.6667, 0.3333, 0.3643], ["Ga", 0.8333, 0.6667, 0.3643], ["Ga", 0.8333, 0.1667, 0.3643], ["N", 0.1667, 0.6667, 0.3511], ["N", 0.3333, 1.0, 0.3511], ["N", 0.1667, 0.1667, 0.3511], ["N", 0.3333, 0.5, 0.3511], ["N", 0.5, 0.8333, 0.3511], ["N", 0.5, 0.3333, 0.3511], ["N", 0.6667, 0.6667, 0.3511], ["N", 0.8333, 1.0, 0.3511], ["N", 0.6667, 0.1667, 0.3511], ["N", 0.8333, 0.5, 0.3511], ["N", 0.0, 0.8333, 0.3511], ["N", 1.0, 0.3333, 0.3511], ["H", 0.3333, 1.0, 0.3301], ["H", 0.1667, 0.1667, 0.3301], ["H", 0.3333, 0.5, 0.3301], ["H", 0.5, 0.8333, 0.3301], ["H", 0.6667, 0.6667, 0.3301], ["H", 0.6667, 0.1667, 0.3301], ["H", 0.8333, 0.5, 0.3301], ["H", 0.0, 0.8333, 0.3301], ["H", 1.0, 0.3333, 0.3301], ["Ga", 0.0082, 0.5003, 0.001], ["Ga", 0.1711, 0.8333, 0.9965], ["Ga", 0.0044, 0.0054, 0.9995], ["Ga", 0.1694, 0.3331, 0.9979], ["Ga", 0.3461, 0.6679, 0.9991], ["Ga", 0.3344, 0.1655, 0.0002], ["Ga", 0.502, 0.4951, 1.0], ["Ga", 0.6716, 0.8324, 0.9991], ["Ga", 0.4998, 0.9947, 0.0018], ["Ga", 0.668, 0.3317, 0.009], ["Ga", 0.8346, 0.6615, 0.9986], ["Ga", 0.8373, 0.1672, 0.9987], ["N", 0.1768, 0.6707, 0.012], ["N", 0.334, 0.9986, 0.0132], ["N", 0.1713, 0.1696, 0.0131], ["N", 0.3357, 0.4966, 0.0129], ["N", 0.5073, 0.8328, 0.0139], ["N", 0.5006, 0.3307, 0.0145], ["N", 0.669, 0.6642, 0.0128], ["N", 0.8346, 0.0001, 0.0129], ["N", 0.6689, 0.164, 0.0135], ["N", 0.8381, 0.4981, 0.0142], ["N", 0.0033, 0.8335, 0.0112], ["N", 0.0033, 0.3309, 0.0133], ["Ga", 0.1694, 0.6689, 0.0526], ["Ga", 0.3322, 0.9991, 0.0532], ["Ga", 0.1668, 0.1676, 0.0531], ["Ga", 0.3326, 0.4991, 0.053], ["Ga", 0.5009, 0.8321, 0.0536], ["Ga", 0.4975, 0.3332, 0.0547], ["Ga", 0.6671, 0.6669, 0.0529], ["Ga", 0.8332, 0.9995, 0.053], ["Ga", 0.6674, 0.164, 0.0544], ["Ga", 0.8363, 0.5026, 0.0546], ["Ga", 0.0013, 0.834, 0.0522], ["Ga", 0.0009, 0.3326, 0.0531], ["N", 0.0, 0.5, 0.0668], ["N", 0.1667, 0.8333, 0.0668], ["N", 0.0, 0.0, 0.0668], ["N", 0.1667, 0.3333, 0.0668], ["N", 0.3333, 0.6667, 0.0668], ["N", 0.3333, 0.1667, 0.0668], ["N", 0.5, 0.5, 0.0668], ["N", 0.6667, 0.8333, 0.0668], ["N", 0.5, 0.0, 0.0668], ["N", 0.6667, 0.3333, 0.0668], ["N", 0.8333, 0.6667, 0.0668], ["N", 0.8333, 0.1667, 0.0668], ["Ga", 0.0, 0.5, 0.1071], ["Ga", 0.1667, 0.8333, 0.1071], ["Ga", 0.0, 0.0, 0.1071], ["Ga", 0.1667, 0.3333, 0.1071], ["Ga", 0.3333, 0.6667, 0.1071], ["Ga", 0.3333, 0.1667, 0.1071], ["Ga", 0.5, 0.5, 0.1071], ["Ga", 0.6667, 0.8333, 0.1071], ["Ga", 0.5, 0.0, 0.1071], ["Ga", 0.6667, 0.3333, 0.1071], ["Ga", 0.8333, 0.6667, 0.1071], ["Ga", 0.8333, 0.1667, 0.1071], ["N", 0.1667, 0.6667, 0.1203], ["N", 0.3333, 1.0, 0.1203], ["N", 0.1667, 0.1667, 0.1203], ["N", 0.3333, 0.5, 0.1203], ["N", 0.5, 0.8333, 0.1203], ["N", 0.5, 0.3333, 0.1203], ["N", 0.6667, 0.6667, 0.1203], ["N", 0.8333, 1.0, 0.1203], ["N", 0.6667, 0.1667, 0.1203], ["N", 0.8333, 0.5, 0.1203], ["N", 0.0, 0.8333, 0.1203], ["N", 1.0, 0.3333, 0.1203], ["Ga", 0.1667, 0.6667, 0.1607], ["Ga", 0.3333, 1.0, 0.1607], ["Ga", 0.1667, 0.1667, 0.1607], ["Ga", 0.3333, 0.5, 0.1607], ["Ga", 0.5, 0.8333, 0.1607], ["Ga", 0.5, 0.3333, 0.1607], ["Ga", 0.6667, 0.6667, 0.1607], ["Ga", 0.8333, 1.0, 0.1607], ["Ga", 0.6667, 0.1667, 0.1607], ["Ga", 0.8333, 0.5, 0.1607], ["Ga", 0.0, 0.8333, 0.1607], ["Ga", 1.0, 0.3333, 0.1607], ["N", 0.0, 0.5, 0.1739], ["N", 0.1667, 0.8333, 0.1739], ["N", 0.0, 0.0, 0.1739], ["N", 0.1667, 0.3333, 0.1739], ["N", 0.3333, 0.6667, 0.1739], ["N", 0.3333, 0.1667, 0.1739], ["N", 0.5, 0.5, 0.1739], ["N", 0.6667, 0.8333, 0.1739], ["N", 0.5, 0.0, 0.1739], ["N", 0.6667, 0.3333, 0.1739], ["N", 0.8333, 0.6667, 0.1739], ["N", 0.8333, 0.1667, 0.1739], ["Ga", 0.0, 0.5, 0.2142], ["Ga", 0.1667, 0.8333, 0.2142], ["Ga", 0.0, 0.0, 0.2142], ["Ga", 0.1667, 0.3333, 0.2142], ["Ga", 0.3333, 0.6667, 0.2142], ["Ga", 0.3333, 0.1667, 0.2142], ["Ga", 0.5, 0.5, 0.2142], ["Ga", 0.6667, 0.8333, 0.2142], ["Ga", 0.5, 0.0, 0.2142], ["Ga", 0.6667, 0.3333, 0.2142], ["Ga", 0.8333, 0.6667, 0.2142], ["Ga", 0.8333, 0.1667, 0.2142], ["N", 0.1667, 0.6667, 0.2274], ["N", 0.3333, 1.0, 0.2274], ["N", 0.1667, 0.1667, 0.2274], ["N", 0.3333, 0.5, 0.2274], ["N", 0.5, 0.8333, 0.2274], ["N", 0.5, 0.3333, 0.2274], ["N", 0.6667, 0.6667, 0.2274], ["N", 0.8333, 1.0, 0.2274], ["N", 0.6667, 0.1667, 0.2274], ["N", 0.8333, 0.5, 0.2274], ["N", 0.0, 0.8333, 0.2274], ["N", 1.0, 0.3333, 0.2274], ["H", 0.3333, 1.0, 0.2484], ["H", 0.1667, 0.1667, 0.2484], ["H", 0.3333, 0.5, 0.2484], ["H", 0.5, 0.8333, 0.2484], ["H", 0.6667, 0.6667, 0.2484], ["H", 0.6667, 0.1667, 0.2484], ["H", 0.8333, 0.5, 0.2484], ["H", 0.0, 0.8333, 0.2484], ["H", 1.0, 0.3333, 0.2484], ["O", 0.0269, 0.0319, 0.6191], ["O", 0.6351, 0.8157, 0.6166], ["O", 0.2648, 0.2388, 0.7281], ["O", 0.1163, 0.3473, 0.6152], ["O", 0.0102, 0.4184, 0.8107], ["O", 0.6943, 0.6607, 0.9143], ["La", 0.5351, 0.1902, 0.6425], ["La", 0.1616, 0.7865, 0.8872], ["O", 0.4294, 0.0855, 0.7271], ["La", 0.9236, 0.3841, 0.6338], ["O", 0.309, 0.8214, 0.7839], ["O", 0.6794, 0.8231, 0.9603], ["La", 0.9137, 0.8342, 0.9338], ["O", 0.5103, 0.9725, 0.6761], ["O", 0.0113, 0.5033, 0.964], ["O", 0.1948, 0.9003, 0.6961], ["O", 0.7801, 0.8173, 0.6627], ["La", 0.8153, 0.4206, 0.9385], ["O", 0.3829, 0.258, 0.8709], ["La", 0.7411, 0.7687, 0.817], ["Sn", 0.1059, 0.5233, 0.6951], ["O", 0.1192, 0.091, 0.6788], ["O", 0.5527, 0.8075, 0.8222], ["La", 0.4836, 0.1118, 0.8709], ["Sn", 0.2474, 0.2086, 0.7708], ["La", 0.1083, 0.8023, 0.8138], ["O", 0.3864, 0.6622, 0.9621], ["Sn", 0.2959, 0.1098, 0.7019], ["O", 0.714, 0.3574, 0.615], ["O", 0.4871, 0.8961, 0.8897], ["La", 0.6868, 0.1904, 0.7174], ["O", 0.5076, 0.4705, 0.9625], ["O", 0.0438, 0.2482, 0.8498], ["O", 0.4931, 0.9901, 0.6175], ["O", 0.7017, 0.5194, 0.8121], ["O", 0.1393, 0.1953, 0.9087], ["O", 0.3079, 0.654, 0.6834], ["O", 0.4593, 0.6607, 0.7312], ["O", 0.2089, 0.5957, 0.8841], ["Sn", 0.3698, 0.0267, 0.9432], ["La", 0.4334, 0.7044, 0.7834], ["La", 0.7179, 0.8394, 0.7293], ["O", 0.2491, 0.9429, 0.8505], ["O", 0.8299, 0.1756, 0.9609], ["O", 0.304, 0.65, 0.6153], ["Sn", 0.5476, 0.639, 0.9416], ["O", 0.0025, 0.6348, 0.8492], ["La", 0.7677, 0.3571, 0.8183], ["O", 0.4001, 0.543, 0.9126], ["O", 0.9719, 0.3345, 0.9162], ["O", 0.9539, 0.3613, 0.7186], ["O", 0.1445, 0.8233, 0.6182], ["O", 0.5756, 0.9603, 0.7488], ["La", 0.0109, 0.8731, 0.6498], ["La", 0.4578, 0.0624, 0.7782], ["O", 0.006, 0.0337, 0.9624], ["La", 0.6482, 0.9982, 0.9273], ["La", 0.0204, 0.1744, 0.7138], ["O", 0.5979, 0.6101, 0.8536], ["La", 0.7974, 0.6084, 0.8739], ["O", 0.1394, 0.6464, 0.7284], ["O", 0.0066, 0.5761, 0.6677], ["O", 0.816, 0.6801, 0.7221], ["O", 0.1543, 0.3751, 0.6819], ["O", 0.9712, 0.8954, 0.8282], ["O", 0.9478, 0.5773, 0.9075], ["La", 0.2248, 0.2575, 0.6405], ["O", 0.2195, 0.2098, 0.8135], ["Sn", 0.9954, 0.1816, 0.9368], ["O", 0.4953, 0.9792, 0.9643], ["Sn", 0.6456, 0.6605, 0.6356], ["O", 0.2845, 0.0203, 0.9072], ["O", 0.7572, 0.3223, 0.7681], ["O", 0.6519, 0.3868, 0.7185], ["Sn", 0.1363, 0.3383, 0.8145], ["O", 0.9529, 0.6473, 0.7737], ["La", 0.7114, 0.9932, 0.6528], ["O", 0.6602, 0.7158, 0.7729], ["O", 0.2139, 0.0141, 0.7717], ["O", 0.9816, 0.8422, 0.888], ["O", 0.8203, 0.6745, 0.6188], ["O", 0.5611, 0.1723, 0.9221], ["La", 0.7641, 0.5225, 0.6853], ["O", 0.1344, 0.3115, 0.7712], ["La", 0.3606, 0.3031, 0.9196], ["La", 0.1903, 0.5414, 0.9335], ["O", 0.5743, 0.5552, 0.6714], ["O", 0.7413, 0.3582, 0.8669], ["O", 0.4097, 0.2529, 0.6744], ["O", 0.3243, 0.511, 0.8202], ["O", 0.4914, 0.4944, 0.6167], ["La", 0.0441, 0.8216, 0.7392], ["O", 0.9526, 0.973, 0.7395], ["O", 0.8301, 0.6298, 0.9621], ["O", 0.5364, 0.1839, 0.8217], ["O", 0.8512, 0.014, 0.9152], ["O", 0.7898, 0.0486, 0.7005], ["La", 0.4426, 0.6866, 0.8655], ["O", 0.3477, 0.1751, 0.6162], ["O", 0.3535, 0.1751, 0.9626], ["O", 0.753, 0.2891, 0.6693], ["O", 0.1921, 0.855, 0.9582], ["La", 0.1098, 0.0701, 0.8635], ["La", 0.4628, 0.3831, 0.829], ["La", 0.9912, 0.4162, 0.8708], ["O", 0.1633, 0.3366, 0.9595], ["La", 0.6866, 0.5072, 0.7607], ["O", 0.4519, 0.3297, 0.7773], ["La", 0.3117, 0.7968, 0.6439], ["La", 0.3838, 0.8417, 0.7168], ["O", 0.8156, 0.1582, 0.6179], ["La", 0.0034, 0.4695, 0.7628], ["La", 0.3934, 0.4878, 0.7007]]}, "definitions": "The barrier for holes is the channel's valence edge less the insulator's, and that for electrons is the insulator's conduction edge less the channel's. By our own rule, the glass's valence edge passes over one filled level for every 20 anions, which in oxides usually puts it 0.2 to 0.7 eV under the highest, and with nitrogen can put it further. Its conduction edge passes over up to as many empty levels that are spread over fewer than ten atoms.", "run_times": ["r²SCAN and HSE06 on the channel's crystal (4 atoms): 11 s on 16 vCPUs (Intel Xeon).", "melt, quench and vibrations of the glass with PET-MAD, 6 runs (91 atoms): 1,310 to 1,636 s each on 4 vCPUs (AMD EPYC).", "r²SCAN relaxation of the glass in the DFT code, 6 runs (91 atoms): 396 to 929 s each on 16 vCPUs (Intel Xeon).", "levels of the glass in the DFT code, once with HSE06 and twice with dielectric-dependent PBE0, 6 runs (91 atoms): 290 to 1,377 s each on 16 vCPUs (Intel Xeon).", "melt and quench of the insulator on the channel with PET-MAD, 10 runs (281 atoms): 1,137 to 1,614 s each on 16 vCPUs (AMD EPYC).", "r²SCAN relaxation of the stack in the DFT code, 10 runs (371 atoms): 678 to 2,433 s each on 16 vCPUs (AMD EPYC, Intel Xeon)."]}